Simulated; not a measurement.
{"formula": "Lu3AlO6", "space_group": "R-3", "property": "surface energy and band edges", "of": {"face": "(1 1 -2 0)", "terminations": ["half a plane of O, with O at 0.14 Å and 2 Lu at 0.74 Å beneath it as cut", "half a plane of O, with Lu at 0.12 Å beneath it as cut"]}, "method": {"name": "r²SCAN on a slab, with HSE06 for the band edges that are marked so", "program": "dft", "known_error": "In our tests on ten faces, ionisation energies were on average 0.4 eV off in HSE06 and 0.8 in r²SCAN, and up to 1.1 and 1.7 too low (MgO), and seven faces' affinities 0.3 and 0.4 eV off on average, and up to 0.9 and 1.2; the surface energy is untested."}, "notes": ["The band edges are the crystal's own, and leave out the face's states in the gap, which either side may hold.", "The cut leaves half of one plane on each side, and a face that ends in a whole plane can have very different values.", "The cut breaks 17.4 Lu–O (2.20 to 2.28 Å) and 2.7 Al–O (1.93 to 1.96 Å) bonds per nm², for the two new faces together.", "The slab's two sides differ, so its energy and stress are their means, and any pair of numbers is in the order of the terminations.", "The slab is bare and stoichiometric. A learned potential (PET-OMat) chose its cut and starting positions, from which r²SCAN relaxed it, with its middle held. A reconstruction may have been missed.", "The remaining notes are on the crystal's structure and ground state.", "The gap in r²SCAN is typically 20 to 30% too narrow, by our tests."], "caution": "Some of these results are doubtful; see the notes after them.", "structure": {"cell": {"a": 9.06, "c": 10.428}, "sites": [["Lu", "18f", 0.0418, 0.2679, 0.2034], ["Al", "3a", 0, 0, 0], ["Al", "3b", 0, 0, 0.5], ["O", "18f", 0.0274, 0.1818, 0.8888], ["O", "18f", 0.0272, 0.1975, 0.4028]], "relaxed_in": "r²SCAN", "starting_structure": "a calculated one from the Materials Project", "slab": {"atoms": 200, "thickness_A": 22.7, "surface_cell": {"a": 8.7, "b": 12.56, "gamma": 86.6}}}, "values": {"mean_surface_energy_J_per_m2": 1.63, "ionisation_energy_eV": [5.68, 5.55], "electron_affinity_eV": [0.72, 0.59], "ionisation_energy_hse06_eV": [6.49, 6.39], "electron_affinity_hse06_eV": [0.36, 0.26], "filled_surface_states_above_valence_top_eV": 0.99, "empty_surface_states_below_conduction_bottom_eV": 2.08, "mean_tensile_surface_stress_averaged_over_directions_N_per_m": 1.1, "outer_atoms_move_out_from_slab_middle_A": [{"O": 0.36}, {"O": 0.0}]}, "ground_state": {"method": "r²SCAN", "program": "dft", "energy_above_hull_meV_per_atom": 33, "magnetic_order": "none"}, "notes_on_the_results": {"notes": ["Relaxing forms new Lu–O bonds of 2.02 Å in place of severed ones.", "It moves O atoms by up to 2.8 Å, so the values are of a face that has rearranged, and may no longer end as it was cut."]}, "run_times": {"this_property": ["The learned potential PET-OMat, first guess at the structure, which DFT may not use (20 atoms): 10 s on 4 vCPUs (AMD EPYC).", "The learned potential PET-OMat, screening and relaxations of candidate slabs, 5 runs: from 2.6 min (at most 128 atoms, 1 face) to 8.1 min (at most 200 atoms, 1 face) on 16 vCPUs (AMD EPYC), summing to 25 min.", "r²SCAN relaxation in a fixed cell, 2 runs (cell with vacuum): 66 s (80 atoms, 4 k-points, 6 steps) and 85 s (120 atoms, 3 k-points, 7 steps) on 16 vCPUs.", "r²SCAN relaxation in a fixed cell (120 atoms, 4 k-points, cell with vacuum, 6 steps): 7 s on one H100 GPU.", "r²SCAN single point, 5 runs: from 10 s (40 atoms, 36 k-points) to 1.9 min (120 atoms, 6 k-points, cell with vacuum) on 16 vCPUs (AMD EPYC), summing to 4.2 min.", "r²SCAN single point (20 atoms, 52 k-points): 20 s on 4 vCPUs (Intel Xeon 6975P-C).", "r²SCAN relaxation in a fixed cell, 3 runs (cell with vacuum): from 88 s (120 atoms, 4 k-points, 6 steps) to 4.3 min (200 atoms, 4 k-points, 5 steps) on 16 vCPUs (AMD EPYC), summing to 8.2 min.", "r²SCAN single point, 9 runs: from 26 s (80 atoms, 4 k-points, cell with vacuum) to 6.3 min (200 atoms, 6 k-points, cell with vacuum) on 16 vCPUs (AMD EPYC), summing to 19 min.", "r²SCAN single point (200 atoms, 35 k-points, cell with vacuum): 49 min on 32 vCPUs (AMD EPYC).", "r²SCAN single point with band energies, 3 runs (cell with vacuum): from 4.0 min (180 atoms, 4 k-points, bands at 11 k-points) to 11 min (200 atoms, 6 k-points, bands at 17 k-points) on 16 vCPUs (AMD EPYC), summing to 19 min.", "r²SCAN single point with band energies, 2 runs (20 atoms, bands at 1 k-point): 9 s (3×3×3 k-mesh) and 9 s (32 k-points) on 4 vCPUs (AMD EPYC).", "HSE06 single point with band energies (20 atoms, 3×3×3 k-mesh, bands at 2 k-points): 24 s on 16 vCPUs (AMD EPYC).", "HSE06 single point, 3 runs (cell with vacuum): from 2.7 min to 3.5 min (both of those: 120 atoms, 2 k-points) on 16 vCPUs (AMD EPYC), summing to 9.0 min.", "Together these used 50 vCPU-hours and 7 s of an H100.", "These runs were for 3 cuts of its faces together."]}}